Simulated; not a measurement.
{"formula": "InCr5Se8", "space_group": "Cm", "property": "band gap", "method": {"name": "HSE06, without phonons or spin–orbit coupling", "program": "dft", "known_error": "In our tests on 44 magnetic insulators of 3d metals, HSE06 missed the measured gap, mostly an edge of absorption, by 0.7 eV on average, and was usually too wide."}, "notes": ["The least direct gap is taken within one spin.", "HSE06's band edges were sought on its k-mesh, at points where the ground state's bands lie at or near their edges, and where its own levels pointed to a narrower gap. So a place that symmetry doesn't fix is usually taken from those bands, and is only rough.", "HSE06 can open a false gap in a magnetic chalcogenide, pnictide or intermetallic compound of V, Cr, Fe, Co or Ni that is really a metal, or make a real gap far too wide: in one of our tests three times the measured one.", "HSE06 with spin–orbit coupling isn't set up here for magnets.", "Spin–orbit coupling, which is left out, may change this gap.", "Coordinates of k are in the reciprocal axes of the conventional cell.", "The remaining notes are on the crystal's structure and ground state.", "r²SCAN can choose the wrong magnetic order, or give one to a crystal that really has none."], "caution": "The crystal's structure or ground state is in some doubt; see the notes after the results.", "values": {"band_gap_eV": 0.9, "gap_type": "indirect", "valence_top_at": "Γ", "conduction_bottom_at": "near k = (0.99, 0.46, −0.5)", "least_direct_gap_eV": 1.05, "least_direct_gap_at": "near k = (0, 0.15, 0)", "band_gap_with_spin_orbit_eV": null}, "structure": {"cell": {"a": 19.065, "b": 3.656, "c": 9.079, "beta": 105.31}, "sites": [["In", "2a", 0, 0, 0], ["Cr", "2a", 0.1276, 0, 0.4666], ["Cr", "2a", 0.1737, 0, 0.8247], ["Cr", "2a", 0.4682, 0, 0.4909], ["Cr", "2a", 0.7649, 0, 0.1588], ["Cr", "2a", 0.8127, 0, 0.5198], ["Se", "2a", 0.045, 0, 0.6417], ["Se", "2a", 0.2318, 0, 0.3382], ["Se", "2a", 0.2973, 0, 0.0021], ["Se", "2a", 0.3867, 0, 0.6706], ["Se", "2a", 0.5531, 0, 0.314], ["Se", "2a", 0.6394, 0, 0.9819], ["Se", "2a", 0.7078, 0, 0.6492], ["Se", "2a", 0.8924, 0, 0.3397]], "relaxed_in": "r²SCAN", "starting_structure": "a guess, made by putting other elements into another crystal's structure, and relaxing or resizing it with learned potentials"}, "ground_state": {"method": "r²SCAN", "program": "dft", "energy_above_hull_meV_per_atom": 15, "band_gap_eV": 0.43, "magnetic_order": "ferromagnetic"}, "notes_on_the_results": {"notes": ["Both edges belong to the majority spin.", "The remaining notes are on the crystal's structure and ground state.", "The gap depends on the magnetic order: on the k-points of the final runs in r²SCAN, an order with opposed spins at +3.2 meV per Cr has a gap about 0.4 eV wider than the given order's."]}, "run_times": {"this_property": ["HSE06 single point with band energies (14 atoms, 36 k-points, bands at 8 k-points, spin-polarised): 3.0 min on 16 vCPUs (AMD EPYC).", "PBEsol+U single point, 6 runs (14 atoms, 10 k-points, spin-polarised): 20 to 25 s each on 4 vCPUs (AMD EPYC), summing to 2.4 min.", "PBEsol+U search for the lowest filling of the orbitals (14 atoms, 10 k-points, spin-polarised, light settings): 24 s on 4 vCPUs (AMD EPYC).", "HSE06 single point with band energies (14 atoms, 36 k-points, bands at 8 k-points, spin-polarised): 9.4 min on 16 vCPUs (AMD EPYC).", "Together these used 3.5 vCPU-hours."]}}